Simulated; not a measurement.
{"formula": "Mn3VI8", "space_group": "R-3m", "property": "band gap", "method": {"name": "HSE06, without phonons or spin–orbit coupling, but for the values that name the coupling", "program": "dft", "known_error": "In our tests on 44 magnetic insulators of 3d metals, HSE06 missed the measured gap, mostly an edge of absorption, by 0.7 eV on average, and was usually too wide."}, "notes": ["Whether the gap is direct is judged in the zone of the magnetic cell, which is twice as large as the crystal's primitive cell and folds its bands.", "Excitations within a partly filled d shell can absorb light far below this gap.", "That is with the moments along c, and is only an estimate, since a magnet's band edges may be other states in the two methods.", "The remaining notes are on the crystal's structure and ground state.", "r²SCAN+U+rVV10 can choose the wrong magnetic order, or give one to a crystal that really has none."], "caution": "The crystal's structure or ground state is in some doubt; see the notes after the results.", "structure": {"cell": {"a": 8.266, "c": 20.533}, "sites": [["Mn", "9d", 0.5, 0, 0.5], ["V", "3b", 0, 0, 0.5], ["I", "6c", 0, 0, 0.2482], ["I", "18h", 0.1645, 0.8355, 0.5802]], "relaxed_in": "r²SCAN+U+rVV10 (U = 1.7 eV on Mn and 1 eV on V)", "starting_structure": "a guess, made by putting other elements into another crystal's structure, and relaxing or resizing it with learned potentials"}, "values": {"band_gap_eV": 3.14, "gap_type": "direct", "least_direct_gap_eV": 3.14, "band_gap_with_spin_orbit_eV": 2.99, "sizes_of_the_largest_moments_within_atomic_spheres_μB": {"Mn": 4.63, "V": 2.71}}, "ground_state": {"method": "r²SCAN+U+rVV10", "program": "dft", "energy_above_hull_meV_per_atom": 0, "band_gap_eV": 2.64, "band_gap_with_spin_orbit_eV": 2.49, "magnetic_order": "antiferromagnetic"}, "notes_on_the_results": {"notes": ["The gap with spin–orbit coupling is HSE06's, less the 0.15 eV that the coupling takes from the gap in r²SCAN+U+rVV10 on this structure.", "The remaining notes are on the crystal's structure and ground state.", "The ground state's band edges weren't searched for again with spin–orbit coupling, so its gap with that may be too wide."]}, "run_times": {"this_property": ["HSE06 single point with band energies (24 atoms, 16 k-points, bands at 2 k-points, spin-polarised): 62 s on 32 vCPUs (AMD EPYC)."]}}